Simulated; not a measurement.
{"formula": "Y2Pt3AgSi4", "space_group": "P-4m2", "property": "relaxed structure and formation energy", "method": {"name": "r²SCAN", "program": "dft", "known_error": "On alloys and other crystals with few anions or none in our tests, it missed measured formation enthalpies by 0.05 eV per atom and volumes by 1.5% on average. Its competing phases and elements may have used any of our builds. Put on one zero, their energies agreed within 0.13 meV per atom in nine of ten, but about one magnetic run in fifty ended in another state."}, "notes": ["A learned potential took the relaxation's first steps, and DFT finished it. No distortion of lower symmetry was looked for, except any that an order of spins or orbitals brings, so the crystal may be unstable against one.", "The values with spin–orbit coupling rest on a further run, with no atom moved. All the others leave it out.", "The hull is built from a list of measured and predicted phases of these elements, in the same method. Most of those were relaxed by a learned potential and then loosely by DFT, which in a few left the potential's cell as it was.", "In our tests the cohesive energies of 22 transition metals missed by 0.4 eV per atom on average, and a compound carries its elements' errors in proportion.", "The states at the Fermi level are averaged over about 0.1 eV.", "A label such as Pt1 counts that element's sites, in the structure's order.", "The formation energy is relative to hcp Y (ferromagnetic in r²SCAN, unlike the real metal; the moments lower that metal by about 40 meV per Y atom), fcc Pt, fcc Ag and diamond Si.", "Our list of phases has no other structure of this formula, so none was compared."], "structure": {"cell": {"a": 4.186, "c": 9.958}, "sites": [["Y", "2g", 0, 0.5, 0.2541], ["Pt", "1a", 0, 0, 0], ["Pt", "2g", 0, 0.5, 0.6208], ["Ag", "1b", 0.5, 0.5, 0], ["Si", "1c", 0.5, 0.5, 0.5], ["Si", "1d", 0, 0, 0.5], ["Si", "2g", 0, 0.5, 0.8595]], "relaxed_in": "r²SCAN", "before_relaxation": {"source": "a calculated one from the Alexandria database", "space_group": "P-4m2", "cell": {"a": 4.212, "c": 9.993}, "sites": [["Y", "2g", 0, 0.5, 0.2543], ["Pt", "1a", 0, 0, 0], ["Pt", "2g", 0, 0.5, 0.6204], ["Ag", "1b", 0.5, 0.5, 0], ["Si", "1c", 0.5, 0.5, 0.5], ["Si", "1d", 0, 0, 0.5], ["Si", "2g", 0, 0.5, 0.859]]}}, "values": {"formation_energy_eV_per_atom": -0.99, "energy_above_hull_meV_per_atom": 17, "cohesive_energy_eV_per_atom": 5.67, "band_gap_eV": 0.0, "states_at_fermi_level_per_eV_per_atom": 0.35, "unenhanced_sommerfeld_coefficient_mJ_per_K2_per_mol_of_atoms": 0.83, "density_g_per_cm3": 9.36, "volume_Å3_per_atom": 17.45, "magnetic_order": "none", "formation_energy_with_spin_orbit_eV_per_atom": -0.984, "band_gap_with_spin_orbit_eV": 0.0, "states_at_fermi_level_with_spin_orbit_per_eV_per_atom": 0.36, "dimensions_of_bonding": 3, "is_polar": false, "nearest_neighbours_Å": {"Pt–Si": 2.38, "Ag–Si": 2.52, "Y–Si": 3.17}, "neighbours": {"Y": "8 Si (4 at 3.17 and 4 at 3.22 Å), 6 Pt (4 at 3.21 and 2 at 3.28 Å) and 2 Ag at 3.28 Å", "Pt1": "4 Si at 2.52 Å, 4 Ag at 2.96 Å and 4 Y at 3.28 Å", "Pt2": "5 Si (1 at 2.38 and 4 at 2.41 Å) and 4 Y at 3.21 Å", "Ag": "4 Si at 2.52 Å, 4 Pt at 2.96 Å and 4 Y at 3.28 Å", "Si1 and Si2": "4 Pt at 2.41 Å, 4 Si at 2.96 Å and 4 Y at 3.22 Å", "Si3": "3 Pt (1 at 2.38 and 2 at 2.52 Å), 2 Ag at 2.52 Å and 4 Y at 3.17 Å"}, "shortest_distances_of_other_pairs_Å": {"Pt–Pt": 3.81}, "lowest_mixture_of_other_formulas": [{"formula": "Y3Pt4Si6", "space_group": "P2_1/m", "share_of_atoms": 0.65, "formation_energy_eV_per_atom": -1.1, "structure_is_by_analogy": true}, {"formula": "YPt2Si2", "space_group": "P4/nmm", "share_of_atoms": 0.25, "formation_energy_eV_per_atom": -1.167, "structure_is_from": "the Materials Project"}, {"formula": "Ag", "share_of_atoms": 0.1}], "energy_above_that_mixture_meV_per_atom": 17}, "notes_on_the_results": {"notes": ["No lower state came from starting with parallel spins."]}, "run_times": {"relaxation_and_ground_state": ["The learned potential PET-MAD, first guess at the structure, which DFT may not use (10 atoms): 13 s on 4 vCPUs (AMD EPYC).", "r²SCAN single point, 5 runs (10 atoms): from 10 s (196 k-points, light settings) to 19 s (196 k-points, spin-polarised, light settings) on 4 vCPUs (AMD EPYC), summing to 77 s.", "r²SCAN relaxation (10 atoms, 256 k-points, 5 steps): 11 s on 16 vCPUs (AMD EPYC).", "r²SCAN single point with band energies (10 atoms, 256 k-points, bands at 126 k-points): 11 s on 16 vCPUs (AMD EPYC).", "r²SCAN single point with density of states (10 atoms, 147 k-points, 1,176-point k-mesh for the density of states): 22 s on 4 vCPUs (AMD EPYC).", "r²SCAN+SOC single point with density of states (10 atoms, 147 k-points, 1,176-point k-mesh for the density of states): 29 s on 16 vCPUs (AMD EPYC).", "Together these used 21 vCPU-minutes."]}}